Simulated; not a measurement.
{"formula": "TlGeClF2", "space_group": "P2_1/m", "property": "relaxed structure and formation energy", "method": {"name": "r²SCAN+rVV10", "program": "our DFT code", "known_error": "On crystals of molecules or chains in our tests, it missed measured formation enthalpies by 0.07 eV per atom and volumes by 3% on average; but in 131 F-rich crystals, r²SCAN+rVV10, mostly without a U, made every volume smaller than the measured one, by 6% on average. Its competing phases and elements may have used any of our builds. Put on one zero, their energies agreed within 0.13 meV per atom in nine of ten, but about one magnetic run in fifty ended in another state."}, "notes": ["A learned potential took the relaxation's first steps, and DFT finished it. No distortion of lower symmetry was looked for, except any that an order of spins or orbitals brings, so the crystal may be unstable against one.", "The values with spin–orbit coupling rest on a further run, with no atom moved. All the others leave it out. In our tests on six compounds, our DFT code and VASP differed by 0.01 eV per atom on average in the coupling's effect on the formation energy.", "The hull is built from a list of measured and predicted phases of these elements, in the same method. Most of those were relaxed by a learned potential and then loosely by DFT, which in a few left the potential's cell as it was.", "Without spin–orbit coupling, which lowers free atoms of Tl, Pb, Bi and Po, the cohesive energy is too high.", "Our list of phases has no other structure of this formula, so none was compared.", "Without spin–orbit coupling, the gap in r²SCAN+rVV10 of a halide of Tl or Pb is typically about 10% too narrow.", "With spin–orbit coupling a gap in r²SCAN+rVV10 is usually too narrow, so it needn't be nearer the real one than the gap without."], "structure": {"cell": {"a": 5.458, "b": 5.954, "c": 7.191, "beta": 111.51}, "sites": [["Tl", "2e", 0.1924, 0.25, 0.3351], ["Ge", "2e", 0.3516, 0.25, 0.885], ["Cl", "2e", 0.773, 0.25, 0.8439], ["F", "4f", 0.2304, 0.0297, 0.6953]], "relaxed_in": "r²SCAN+rVV10", "before_relaxation": {"source": "a calculated one, made by putting other elements into a structure from the Materials Project or the Crystallography Open Database and relaxing it with the learned potential PET-OMat", "space_group": "P2_1/m", "cell": {"a": 5.638, "b": 6.298, "c": 7.432, "beta": 105.7}, "sites": [["Tl", "2e", 0.1371, 0.25, 0.3181], ["Ge", "2e", 0.3425, 0.25, 0.867], ["Cl", "2e", 0.7691, 0.25, 0.8565], ["F", "4f", 0.2506, 0.0371, 0.6849]]}}, "values": {"formation_energy_eV_per_atom": -1.804, "energy_above_hull_meV_per_atom": 57, "cohesive_energy_eV_per_atom": 3.7, "band_gap_eV": 3.71, "gap_is_direct": false, "least_direct_gap_eV": 3.84, "density_g_per_cm3": 5.35, "volume_Å3_per_atom": 21.74, "magnetic_order": "none", "formation_energy_with_spin_orbit_eV_per_atom": -1.764, "band_gap_with_spin_orbit_eV": 3.53, "least_direct_gap_with_spin_orbit_eV": 3.67, "dimensions_of_bonding": 1, "is_polar": false, "nearest_neighbours_Å": {"Ge–F": 1.83, "Ge–Cl": 2.42, "Tl–F": 2.79}, "neighbours": {"Tl": "4 F (2 at 2.79 and 2 at 2.84 Å) and 2 Cl at 3.28 Å [1 more Cl at 3.43 Å]", "Ge": "2 F at 1.83 Å (91° apart) and 2 Cl at 2.42 and 3.06 Å [GeF₂Cl trigonal pyramid]", "Cl": "2 Ge at 2.42 and 3.06 Å and 2 Tl at 3.28 Å", "F": "1 Ge at 1.83 Å and 2 Tl at 2.79 and 2.84 Å"}, "shortest_distances_of_other_pairs_Å": {"Ge–Ge": 3.5, "Tl–Ge": 3.65}, "lowest_mixture_of_other_formulas": [{"formula": "Tl2GeF6", "space_group": "P-3m1", "share_of_atoms": 0.6, "formation_energy_eV_per_atom": -2.491, "structure_is_from": "the Materials Project"}, {"formula": "TlGeCl3", "space_group": "P2_1/m", "share_of_atoms": 0.333, "formation_energy_eV_per_atom": -1.101, "structure_is_from": "Alexandria"}, {"formula": "Ge", "share_of_atoms": 0.067}], "energy_above_that_mixture_meV_per_atom": 57}, "notes_on_the_results": {"notes": ["Through its 2 Cl and 4 F, Tl shares edges with 2 Tl and 3 Ge, and corners with 2 Tl (Tl–Cl–Tl 131°) and 2 Ge. Through its 2 Cl and 2 F, Ge shares edges with 3 Tl, and corners with 2 Tl and 2 Ge (Ge–Cl–Ge 168°).", "The strongest bonds, judged by their lengths, form chains, and the shortest contact between those is Ge–Cl at 3.06 Å.", "The formation energy is relative to hcp Tl, diamond Ge, Cl₂ molecules and F₂ molecules.", "No moments survive from a start with parallel spins.", "The band gap is indirect, from the zone-boundary point k = (0.5, 0, 0) to a point near k = (0.43, 0.43, 0.06). The least direct gap lies at a point near k = (0.41, 0.02, 0.04). Here k is in the reciprocal axes of the conventional cell."]}, "run_times": {"relaxation_and_ground_state": ["Our DFT code, r²SCAN+rVV10 single point, 2 runs (10 atoms): 9 s (30 k-points) and 17 s (48 k-points, spin-polarised) on 4 vCPUs (Intel Xeon).", "Our DFT code, r²SCAN+rVV10 relaxation, 2 runs (10 atoms): 7 s (48 k-points, 10 steps) and 14 s (200 k-points, 2 steps) on 16 vCPUs.", "Our DFT code, r²SCAN+rVV10 single point with band energies (10 atoms, 48 k-points, bands at 102 k-points): 5 s on 16 vCPUs (AMD EPYC).", "Our DFT code, r²SCAN+rVV10 single point with band energies, 3 runs (10 atoms, 48 k-points): from 14 s (bands at 17 k-points) to 24 s (bands at 54 k-points) on 4 vCPUs (Intel Xeon), summing to 60 s.", "Our DFT code, r²SCAN+rVV10+SOC single point with band energies, 2 runs (10 atoms, 30 k-points): 8 s (bands at 16 k-points) and 13 s (with a search for the band edges over many further k-points) on 16 vCPUs (Intel Xeon).", "Together these used 18 vCPU-minutes."]}}